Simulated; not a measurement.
{"formula": "Zr5Rh4Pd", "space_group": "P4/mmm", "property": "orbital make-up of the electronic states", "method": {"name": "r²SCAN, with Löwdin's projections of the states", "program": "our DFT code", "known_error": "In our tests on 61 crystals, our DFT code and VASP agreed within 0.05 eV on a centre and 1 point on a share nine times in ten, but another choice of orbitals often changes a share by 10 to 60% of itself, and typically moves a centre by 0.1 eV, or by 0.3 for an early metal's d and 0.7 for a metal's p."}, "notes": ["Our DFT code projects the states on free atoms' orbitals, made orthogonal by Löwdin's method, and our own script averages over energy, so counts and shares are approximate.", "A shell's centre is the mean energy of the middle 80% of its filled states, over all its element's atoms, and its marks are the means around their 10% and 90% points. Its count includes its share of the bonds, so a formally empty shell has one too.", "Energies are from the Fermi level, and states are counted down to −12 eV, or −17 for Zr 4d. A shell may have gaps between its marks, so its centre is a mean and needn't be a level. Weight in a distant band can pull a mark far out, and the centre too.", "Densities of states are of both spins, and are converged to about 5%, except beside narrow peaks and in dips. Those at the Fermi level are averaged over about 0.1 eV, so beside a steep edge they take in its tail.", "The rest of the states lies in shells that aren't named, such as most elements' outer s, or in no orbital, as between the atoms. Most metals' empty p shells aren't projected on, so their neighbours' counts and shares take in part of that weight."], "values": {"filled_shells": {"Zr 4d": {"electrons_per_atom": 2.9, "centre_eV": -2.93, "lower_mark_eV": -4.8, "upper_mark_eV": -0.4}, "Rh 4d": {"electrons_per_atom": 8.3, "centre_eV": -3.27, "lower_mark_eV": -4.6, "upper_mark_eV": -1.6}, "Pd 4d": {"electrons_per_atom": 9.2, "centre_eV": -3.83, "lower_mark_eV": -4.8, "upper_mark_eV": -2.2}}, "states_at_the_fermi_level_per_eV_per_atom": 0.84, "mean_states_per_eV_per_atom_in_ranges_from_the_fermi_level": {"−1.5 to 0 eV": 0.54, "−0.3 to 0 eV": 0.79, "0 to 0.3 eV": 1.0, "0 to 1.5 eV": 1.24}, "shares_at_the_fermi_level_percent": {"Zr 4d": 54, "Rh 4d": 29, "Pd 4d": 3, "the rest": 14}, "states_at_the_fermi_level_per_eV_per_atom_of_its_element": {"Zr 4d": 0.91, "Rh 4d": 0.61, "Pd 4d": 0.25}}, "structure": {"cell": {"a": 3.283, "c": 16.562}, "sites": [["Zr", "1a", 0, 0, 0], ["Zr", "2g", 0, 0, 0.1972], ["Zr", "2g", 0, 0, 0.3946], ["Rh", "2h", 0.5, 0.5, 0.0974], ["Rh", "2h", 0.5, 0.5, 0.2938], ["Pd", "1d", 0.5, 0.5, 0.5]], "relaxed_in": "r²SCAN", "starting_structure": "a calculated one from the Alexandria database"}, "ground_state": {"method": "r²SCAN", "program": "our DFT code", "energy_above_hull_meV_per_atom": 77, "magnetic_order": "none"}, "notes_on_the_results": {"notes": ["Within 1.5 eV of the Fermi level the density of states, per eV and atom and averaged over about 0.1 eV, is highest (1.40) at +1.10 eV. Within 1.5 eV of the Fermi level it is lowest (0.26) at −1.20 eV."]}, "run_times": {"this_property": ["Our DFT code, r²SCAN single point with density of states (10 atoms, 363 k-points, 1,600-point k-mesh for the density of states): 20 s on 16 vCPUs (AMD EPYC)."]}}